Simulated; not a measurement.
{"formula": "AgMo3O6(PO4)2", "space_group": "P2_1/m", "property": "effective masses", "method": {"name": "r²SCAN+U without spin–orbit coupling or phonons, as the bare bands' conductivity masses, averaged over each edge's carriers at 300 K", "program": "The DFT code and BoltzTraP2 26.3.1"}, "notes": ["A carrier's mass is the harmonic mean over directions.", "The distance to the next band is the least at one k-point, among the states within 0.1 eV of the edge.", "A density-of-states mass is that of one band with both spins which would hold as many carriers.", "The moments are held in their order, which a real crystal may have lost at 300 K. Another order, even of nearly the same energy, can halve or double a heavy mass.", "Values are capped at 50 mₑ. A heavier mass is only rough, and the interpolation's noise can make it far too light.", "These masses can depend strongly on the U, and with the same U two codes differed by a quarter in one of our tests. Real carriers in such a crystal may hop as small polarons, which are left out.", "Coordinates of k are in the reciprocal axes of the conventional cell.", "The remaining notes are on the crystal's structure and ground state.", "The gap in r²SCAN+U may be too narrow, but a U on Mo or W can also open a gap in a crystal that is really a metal.", "r²SCAN+U can choose the wrong magnetic order, or give one to a crystal that really has none.", "A U can give moments to a compound with one d electron that really has none, as it does the metal SrVO₃, and VO₂, whose ions really pair."], "caution": "Some of these results are doubtful; see the notes after them.", "structure": {"cell": {"a": 8.147, "b": 6.404, "c": 10.541, "beta": 110.93}, "sites": [["Ag", "2e", -0.016, 0.25, 0.2333], ["Mo", "2e", 0.3292, 0.25, 0.8765], ["Mo", "2e", 0.7485, 0.25, 0.5059], ["Mo", "2e", 0.7647, 0.25, 0.8289], ["P", "2e", 0.3435, 0.25, 0.5607], ["P", "2e", 0.3775, 0.25, 0.1999], ["O", "2e", 0.2747, 0.25, 0.6782], ["O", "2e", 0.4452, 0.25, 0.0814], ["O", "2e", 0.5332, 0.25, 0.3329], ["O", "2e", 0.5443, 0.25, 0.6139], ["O", "2e", 0.5696, 0.25, 0.8836], ["O", "2e", 0.8736, 0.25, 0.7022], ["O", "2e", 0.9026, 0.25, 0.4345], ["O", "2e", 0.9369, 0.25, 0.9756], ["O", "4f", 0.2079, 0.0307, 0.8709], ["O", "4f", 0.2581, 0.06, 0.1906], ["O", "4f", 0.2693, 0.0594, 0.4706]], "relaxed_in": "r²SCAN+U (U = 2.7 eV on Mo)", "starting_structure": "a measured one from the Crystallography Open Database"}, "values": {"electron_mass_mₑ": 5.3, "electron_masses_by_direction_mₑ": {"along b": 2.0, "at 2° from a": 16, "at 2° from the normal to the ab plane": "over 50"}, "electron_density_of_states_mass_mₑ": 6.8, "effective_density_of_conduction_states_at_300_K_per_cm3": 4.4e+20, "conduction_bottom_at": "near k = (0, 0.46, 0.08)", "distance_to_the_next_conduction_band_of_its_spin_eV": 0.0, "distance_to_the_conduction_bottom_of_the_other_spin_eV": 0.13, "hole_mass_mₑ": 5.1, "hole_masses_by_direction_mₑ": {"along b": 2.0, "at 6° from the normal to the bc plane": 18, "at 6° from c": 29}, "hole_density_of_states_mass_mₑ": 4.7, "effective_density_of_valence_states_at_300_K_per_cm3": 2.5e+20, "valence_top_at": "near k = (0.05, 0, 0.38)", "distance_to_the_next_valence_band_of_its_spin_eV": 0.0, "distance_to_the_valence_top_of_the_other_spin_eV": 0.51}, "ground_state": {"method": "r²SCAN+U", "program": "dft", "energy_above_hull_meV_per_atom": 4, "magnetic_order": "ferromagnetic", "kind_of_order_is_decided_in_this_method": false}, "notes_on_the_results": {"notes": ["Electrons, whose edge lies at a point near k = (0, 0.46, 0.08): 2.01 mₑ along b, 16.5 at 2° from a and 140 at 2° from the normal to the ab plane, with a harmonic mean of 5.31. Their density-of-states mass, that of one band with both spins which would hold as many carriers as all their valleys do, is 6.79 mₑ. At the edge's own wavevector, the next band of its spin lies 0.02 eV higher. Among the states within 0.1 eV of the edge, that vertical distance falls to zero. The other spin's edge lies about 0.13 eV higher.", "HSE06 puts the conduction bottom in the other spin, so the electrons' masses may differ from these.", "The remaining notes are on the crystal's structure and ground state.", "The magnetic order is undecided, since the lowest states are too close to rank with confidence.", "The gap depends on the order: in r²SCAN+U and on the same k-points, another state, with opposed spins and no net moment, has a gap that is 0.16 eV wider."], "on_the_method": {"known_error": "We have no test on magnets or on bands as narrow as its electrons' and holes', whose masses depend strongly on the functional and the U, and whose real carriers often hop as small polarons."}}, "run_times": {"this_property": ["r²SCAN+U single point with band energies, 6 runs (40 atoms, 90 k-points, spin-polarised): from 43 s (bands at 2 k-points) to 2.6 min (bands at 320 k-points) on 16 vCPUs (AMD EPYC), summing to 11 min.", "BoltzTraP2, band interpolation and Boltzmann transport (40 atoms, 9 bands, 341 irreducible k-points): 5 s on 4 vCPUs (AMD EPYC).", "Together these used 2.9 vCPU-hours."]}}